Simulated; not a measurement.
{"formula": "C3H12BN", "space_group": "R3m", "property": "spin–orbit splittings at the band edges", "method": {"name": "r²SCAN with spin–orbit coupling", "program": "dft", "known_error": "In our tests on 11 semiconductors with no atom heavier than tellurium, r²SCAN's split-off energies were typically 5% under the measured ones (in Carrier and Wei, arXiv:cond-mat/0403409), while its gaps are usually too narrow, and its spin splittings have had only one test against measurement (Sakano et al., arXiv:1205.3005)."}, "notes": ["The bands, and so the gap, were made self-consistent with spin–orbit coupling, with no atom moved.", "Coordinates of k are in the reciprocal axes of the conventional cell.", "The remaining notes are on the crystal's structure and ground state.", "In a crystal of molecules, the gap in r²SCAN+rVV10 was typically 35 to 45% narrower than by G₀W₀ in our tests."], "values": {"r²SCAN_gap_without_the_coupling_eV": 7.08, "r²SCAN_gap_with_the_coupling_eV": 7.08, "valence_top_at": "near k = (0, 0.56, 0.4)", "conduction_bottom_at": "Γ", "valence_spin_splitting_meV": 0, "conduction_spin_splitting_meV": 0, "conduction_spin_splitting_coefficient_α_eV_Å": "under 0.05"}, "structure": {"cell": {"a": 8.803, "c": 5.783}, "sites": [["C", "9b", 0.0912, 0.9088, 0], ["H", "9b", 0.0903, 0.9097, 0.1888], ["H", "9b", 0.2569, 0.7431, 0.2375], ["H", "18c", 0.0233, 0.2489, 0.9364], ["B", "3a", 0, 0, 0.6322], ["N", "3a", 0, 0, 0.9106]], "relaxed_in": "r²SCAN+rVV10", "starting_structure": "a measured one from the Crystallography Open Database"}, "ground_state": {"method": "r²SCAN+rVV10", "program": "dft", "energy_above_hull_meV_per_atom": 211, "magnetic_order": "none"}, "notes_on_the_results": {"notes": ["Without the coupling, neither edge is a threefold level that lies clear of the other bands, so no split-off energy is given.", "Spins at the valence edge: the band's two branches lie within 1 meV of each other. The edge is a valley away from the k-points at which time reversal makes them meet, so it has no linear coefficient.", "Spins at the conduction edge: the band's two branches lie within 1 meV of each other. Near Γ they have no splitting that is linear in k, or one with a coefficient under 0.05 eV Å.", "The remaining notes are on the crystal's structure and ground state.", "Its volume ends 8% smaller than in the measured structure from which it began. The calculation leaves out thermal and zero-point expansion."]}, "run_times": {"this_property": ["r²SCAN single point, 2 runs (17 atoms): 7 s (80 k-points) and 12 s (7×7×7 k-mesh) on 4 vCPUs (Intel Xeon).", "r²SCAN single point with band energies, 3 runs (17 atoms, 80 k-points): from 8 s (bands at 25 k-points) to 11 s (bands at 67 k-points) on 4 vCPUs (Intel Xeon), summing to 28 s.", "r²SCAN+SOC single point with band energies (17 atoms, 80 k-points, with a search for the band edges over many further k-points): 8 s on 16 vCPUs (AMD EPYC).", "Together these used 5.3 vCPU-minutes."]}}